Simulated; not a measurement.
{"formula": "Tl3Ce3HfS8", "space_group": "R-3m", "property": "effective masses", "method": {"name": "r²SCAN+rVV10 without spin–orbit coupling or phonons, as the bare bands' conductivity masses, averaged over each edge's carriers at 300 K", "program": "The DFT code and BoltzTraP2 26.3.1", "known_error": "We have no test on magnets or on bands as narrow as its holes', whose masses depend strongly on the functional, and whose real carriers often hop as small polarons."}, "notes": ["A carrier's mass is the harmonic mean over directions.", "The distance to the next band is the least at one k-point, among the states within 0.1 eV of the edge.", "The masses are averaged over magnetic domains.", "Spin–orbit coupling on its heavy atoms can change the masses markedly.", "The moments are held in their order, which a real crystal may have lost at 300 K. Another order, even of nearly the same energy, can halve or double a heavy mass.", "Values are capped at 50 mₑ. A heavier mass is only rough, and the interpolation's noise can make it far too light.", "The remaining notes are on the crystal's structure and ground state.", "r²SCAN leaves the 4f electron of trivalent Ce at the Fermi level, which can make an insulator a metal. A partly filled 4f shell has several states in r²SCAN, and a calculation can end in one that is up to 0.1 eV per atom above the lowest.", "Beside the open 4f shell of trivalent Ce, Eu or Yb, the gap in r²SCAN+rVV10 usually opens at the 4f levels, and was 4 to 8 times too narrow in our tests on five oxides.", "r²SCAN+rVV10 can choose the wrong magnetic order, or give one to a crystal that really has none."], "caution": "Some of these results are doubtful; see the notes after them.", "values": {"electron_mass_mₑ": 0.8, "electron_masses_by_direction_mₑ": {"in the ab plane": 0.58, "along c": 3.5}, "electron_density_of_states_mass_mₑ": 0.94, "effective_density_of_conduction_states_at_300_K_per_cm3": 2.3e+19, "distance_to_the_next_conduction_band_of_its_spin_eV": 0.27, "hole_mass_mₑ": "over 50", "hole_masses_by_direction_mₑ": {"in the ab plane": "over 50", "along c": "over 50"}, "hole_density_of_states_mass_mₑ": 24, "effective_density_of_valence_states_at_300_K_per_cm3": 3e+21, "distance_to_the_next_valence_band_of_its_spin_eV": 0.02}, "structure": {"cell": {"a": 8.161, "c": 22.329}, "sites": [["Tl", "9d", 0.5, 0, 0.5], ["Ce", "9e", 0.5, 0, 0], ["Hf", "3a", 0, 0, 0], ["S", "6c", 0, 0, 0.264], ["S", "18h", 0.1515, 0.8485, 0.0647]], "relaxed_in": "r²SCAN+rVV10", "starting_structure": "a calculated one from the Alexandria database"}, "ground_state": {"method": "r²SCAN+rVV10", "program": "dft", "energy_above_hull_meV_per_atom": 46, "magnetic_order": "antiferromagnetic", "kind_of_order_is_decided_in_this_method": false}, "notes_on_the_results": {"notes": ["Holes: 1300 mₑ in the ab plane and 1100 along c, with a harmonic mean of 1200. Their density-of-states mass, with all bands and valleys, is 24.1 mₑ. At the edge's own wavevector, the next band of its spin lies 0.03 eV lower. Among the states within 0.1 eV of the edge, that vertical distance falls to about 0.02 eV.", "The gap of these bands, 0.53 eV, is well under HSE06's, 1.97, so their edges may be other states than the real ones, or have other shapes.", "The conduction band may be cerium's 4f, which r²SCAN misplaces.", "The magnetic cell is twice as large as the crystal's primitive cell. That folds the bands, so the next band can be the same one, brought from another wavevector.", "The remaining notes are on the crystal's structure and ground state.", "The magnetic order is undecided, since the lowest states are too close to rank with confidence.", "The magnetic order is in doubt, since the runs that ranked the orders may have filled the orbitals differently.", "The ground state's band edges weren't searched for again with spin–orbit coupling, so its gap with that may be too wide."]}, "run_times": {"this_property": ["r²SCAN+rVV10 single point with band energies, 6 runs (30 atoms, 54 k-points, spin-polarised): from 15 min (bands at 1 k-point) to 59 min (bands at 141 k-points) on 16 vCPUs (Intel Xeon), summing to 3.9 h.", "BoltzTraP2, band interpolation and Boltzmann transport (30 atoms, 18 bands, 390 irreducible k-points): 5 s on 4 vCPUs (Intel Xeon).", "Together these used 62 vCPU-hours."]}}